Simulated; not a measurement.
{"formula": "Li3NpSe4", "space_group": "P2/c", "property": "magnetic ground state among collinear orders", "method": {"name": "r²SCAN", "program": "dft", "known_error": "On compounds of Ce, Yb and the actinides in our tests, it told rightly whether a magnet has a net moment or is an antiferromagnet in 29 of 41, and gave moments to 30 of 43 that have no magnetic order."}, "notes": ["The moments are spins alone, and a site's is that within a sphere whose radius is about 0.4 of its atom's shortest bond.", "A label such as Se1 counts that element's sites, in the structure's order.", "The values with spin–orbit coupling rest on a further run, with no atom moved and the spins started along c. All the others leave it out. A small change in an actinide's spin doesn't show that the coupling matters little.", "A partly filled 5f shell has several states in r²SCAN, and a calculation can end in one that is up to 0.1 eV per atom above the lowest, with another gap and another ranking of the magnetic orders.", "The moments on neptunium are the spins alone, without the orbital moment, which opposes the spin and is usually as large or larger. The real moments on neptunium, and their order, may be quite different, or they may vanish.", "r²SCAN puts the filled 5f levels of neptunium too high and the empty ones too low, so the real gap may be much wider than r²SCAN's."], "caution": "Some of these results are doubtful; see the notes after them.", "structure": {"cell": {"a": 6.788, "b": 7.928, "c": 6.901, "beta": 110.11}, "sites": [["Li", "2e", 0, 0.1085, 0.25], ["Li", "2e", 0, 0.639, 0.25], ["Li", "2f", 0.5, 0.8829, 0.25], ["Np", "2f", 0.5, 0.3585, 0.25], ["Se", "4g", 0.2453, 0.1263, 0.0101], ["Se", "4g", 0.2599, 0.3846, 0.5002]], "relaxed_in": "r²SCAN", "starting_structure": "a calculated one from the Alexandria database"}, "values": {"magnetic_order": "antiferromagnetic", "kind_of_order_is_decided_in_this_method": true, "net_moment_μB_per_formula_unit": 0.0, "site_moments_μB": {"Np": [2.62, -2.62], "Se1": [0.13, -0.13], "Se2": [0.16, -0.16]}, "with_spin_orbit": {"sizes_of_spin_moments_μB": {"Np": 2.39, "Se": 0.12}}, "without_it_on_the_same_k_points": {"sizes_of_spin_moments_μB": {"Np": 2.62, "Se": 0.14}}}, "ground_state": {"method": "r²SCAN", "program": "dft", "energy_above_hull_meV_per_atom": 59}, "notes_on_the_results": {"notes": ["By their coarse meshes of k-points, the list's energies can be several meV off.", "Spins are parallel out to 6.65 Å, and opposed in all of the Np–Np pairs at 6.79 Å and in all at 6.85 Å. The spins form alternating (100) layers, 6.4 Å apart.", "This is the lowest state found from 11 collinear starts. The list's distances and energies, per Np, are from rougher runs with fewer k-points, on the structure relaxed from parallel spins. With the full k-points, and relaxed only where that promised a gain, this state lies 7.5 meV per Np below parallel spins. Relaxing this order promised next to no gain, so its structure is the one to which the parallel start relaxed. The list leaves out further states, from +98 up.", "The ground state's band edges weren't searched for again with spin–orbit coupling, so its gap with that may be too wide."]}}